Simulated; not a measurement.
{"formula": "Na3NdTb2Se6", "space_group": "C2/m", "property": "relaxed structure and formation energy", "method": {"name": "r²SCAN+rVV10", "program": "our DFT code"}, "notes": ["A learned potential took the relaxation's first steps, and DFT finished it. No distortion of lower symmetry was looked for, except any that an order of spins or orbitals brings, so the crystal may be unstable against one.", "The hull is built from a list of measured and predicted phases of these elements, in the same method. Most of those were relaxed by a learned potential and then loosely by DFT, which in a few left the potential's cell as it was.", "A label such as Na1 counts that element's sites, in the structure's order.", "The formation energy is relative to bcc Na, double hcp Nd, hcp Tb (taken without spin, though weak 5d moments would lower that metal by about 20 meV per atom in r²SCAN with 4f frozen) and trigonal Se.", "Our list of phases has no other structure of this formula, so none was compared.", "Nd and Tb are calculated as trivalent, with their 4f electrons held in the core, so those moments and levels are left out. Their PAW files are pslibrary's, regenerated with an added f projector that was set by agreement with VASP.", "Holding 4f in the core leaves false steps in formation energy from one lanthanide to the next. The energy above the hull mostly cancels these steps. A frozen 4f shell overstates the lanthanides' contraction. In our r²SCAN tests against measured cells, insulators' volumes were typically 2% too large with Pr or Nd and 1 to 2% too small with Dy to Tm, against 0.5% too large with Y, La or Lu.", "The gap in r²SCAN+rVV10 is usually too narrow, but the 4f levels that are left out, above all Pr's and Tb's, can really lie inside a wide gap, and make the real one narrower still."], "structure": {"cell": {"a": 7.213, "b": 12.493, "c": 7.279, "beta": 109.3}, "sites": [["Na", "2a", 0, 0, 0], ["Na", "4g", 0, 0.3346, 0], ["Nd", "2d", 0, 0.5, 0.5], ["Tb", "4h", 0, 0.1669, 0.5], ["Se", "4i", 0.2381, 0, 0.7362], ["Se", "8j", 0.249, 0.3297, 0.7358]], "relaxed_in": "r²SCAN+rVV10", "before_relaxation": {"source": "a calculated one from the Alexandria database", "space_group": "C2/m", "cell": {"a": 7.283, "b": 12.616, "c": 7.421, "beta": 109.12}, "sites": [["Na", "2a", 0, 0, 0], ["Na", "4g", 0, 0.3343, 0], ["Nd", "2d", 0, 0.5, 0.5], ["Tb", "4h", 0, 0.1668, 0.5], ["Se", "4i", 0.2372, 0, 0.7325], ["Se", "8j", 0.2476, 0.3299, 0.732]]}}, "values": {"formation_energy_eV_per_atom": -1.98, "energy_above_hull_meV_per_atom": 2, "band_gap_eV": 2.12, "gap_is_direct": false, "least_direct_gap_eV": 2.54, "density_g_per_cm3": 5.39, "volume_Å3_per_atom": 25.8, "magnetic_order_without_4f_moments": "none", "dimensions_of_bonding": 3, "is_polar": false, "nearest_neighbours_Å": {"Tb–Se": 2.88, "Nd–Se": 2.94, "Na–Se": 2.97}, "neighbours": {"Na1": "6 Se (2 at 2.97 and 4 at 3.03 Å) [NaSe₆ octahedron, angles 87 to 93°]", "Na2": "6 Se (2 at 2.98, 2 at 3.02 and 2 at 3.03 Å) [NaSe₆ octahedron, angles 86 to 94°]", "Nd": "6 Se at 2.94 Å [NdSe₆ octahedron]", "Tb": "6 Se at 2.88 Å [TbSe₆ octahedron]", "Se1": "2 Tb at 2.88 Å, 1 Nd at 2.94 Å and 3 Na (1 at 2.97 and 2 at 3.02 Å)", "Se2": "2 Tb at 2.88 Å, 1 Nd at 2.94 Å and 3 Na (1 at 2.98 and 2 at 3.03 Å)"}, "lowest_mixture_of_other_formulas": [{"formula": "NaTbSe2", "space_group": "R-3m", "share_of_atoms": 0.667, "formation_energy_eV_per_atom": -1.994, "structure_is_from": "the Materials Project"}, {"formula": "NaNdSe2", "space_group": "R-3m", "share_of_atoms": 0.333, "formation_energy_eV_per_atom": -1.959, "structure_is_from": "the Materials Project"}], "energy_above_that_mixture_meV_per_atom": 2}, "notes_on_the_results": {"notes": ["Through its 6 Se, each Na shares edges with 6 Na, 2 Nd and 4 Tb, and corners with 2 Nd and 4 Tb. Through its 6 Se, Nd shares edges with 6 Na and 6 Tb, and corners with 6 Na. Through its 6 Se, Tb shares edges with 6 Na, 3 Nd and 3 Tb, and corners with 6 Na.", "No moments survive from a start with parallel spins.", "The band gap is indirect, from Γ to the zone-boundary point k = (0, 1, 0). The least direct gap lies at the zone-boundary point k = (0.5, 0.5, −0.5). Here k is in the reciprocal axes of the conventional cell."], "on_the_method": {"known_error": "On compounds with a large volume per atom in our tests, it missed measured formation enthalpies by 0.06 eV per atom and volumes by 1.7% on average. Its competing phases and elements may have used any of our builds. Put on one zero, their energies agreed within 0.13 meV per atom in nine of ten, but about one magnetic run in fifty ended in another state."}}, "run_times": {"relaxation_and_ground_state": ["The learned potential PET-OMat, first guess at the structure, which DFT may not use (12 atoms): 11 s on 4 vCPUs (AMD EPYC).", "Our DFT code, r²SCAN+rVV10 single point (12 atoms, 40 k-points, spin-polarised): 48 s on 4 vCPUs (Intel Xeon).", "Our DFT code, r²SCAN+rVV10 single point (12 atoms, 5×5×5 k-mesh): 10 s on 16 vCPUs (Intel Xeon).", "Our DFT code, r²SCAN+rVV10 relaxation (12 atoms, 40 k-points, 6 steps): 11 s on 16 vCPUs (Intel Xeon).", "Our DFT code, r²SCAN+rVV10 single point with band energies, 2 runs (12 atoms, 32 k-points): 8 s (bands at 62 k-points) and 13 s (bands at 79 k-points) on 16 vCPUs (Intel Xeon).", "Our DFT code, r²SCAN+rVV10 single point with band energies (12 atoms, 32 k-points, bands at 17 k-points): 23 s on 4 vCPUs (Intel Xeon).", "Together these used 17 vCPU-minutes."]}}